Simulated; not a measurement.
{"formula": "Ca2MnO3", "space_group": "I4/mmm", "property": "effective masses", "method": {"name": "r²SCAN+U without spin–orbit coupling or phonons, as the bare bands' conductivity masses, averaged over each edge's carriers at 300 K", "program": "The DFT code and BoltzTraP2 26.3.1"}, "notes": ["A carrier's mass is the harmonic mean over directions.", "The distance to the next band is the least at one k-point, among the states within 0.1 eV of the edge.", "The masses are averaged over magnetic domains.", "The moments are held in their order, which a real crystal may have lost at 300 K. Another order, even of nearly the same energy, can halve or double a heavy mass.", "These masses can depend strongly on the U, and with the same U two codes differed by a quarter in one of our tests. Real carriers in such a crystal may hop as small polarons, which are left out.", "The remaining notes are on the crystal's structure and ground state.", "In our tests on oxides of divalent Mn or Ni, the gap in r²SCAN with a U was mostly too narrow, by up to 1.8 eV.", "r²SCAN+U can choose the wrong magnetic order, or give one to a crystal that really has none."], "caution": "Some of these results are doubtful; see the notes after them.", "values": {"electron_mass_mₑ": 0.42, "electron_masses_by_direction_mₑ": {"in the ab plane": 0.41, "along c": 0.44}, "electron_density_of_states_mass_mₑ": 0.41, "effective_density_of_conduction_states_at_300_K_per_cm3": 6.6e+18, "distance_to_the_next_conduction_band_of_its_spin_eV": 0.43, "hole_mass_mₑ": 3.3, "hole_masses_by_direction_mₑ": {"in the ab plane": 3.9, "along c": 2.6}, "hole_density_of_states_mass_mₑ": 3.3, "effective_density_of_valence_states_at_300_K_per_cm3": 1.5e+20, "distance_to_the_next_valence_band_of_its_spin_eV": 0.27}, "structure": {"cell": {"a": 3.329, "c": 13.907}, "sites": [["Ca", "4e", 0, 0, 0.3374], ["Mn", "2a", 0, 0, 0], ["O", "2b", 0, 0, 0.5], ["O", "4e", 0, 0, 0.1608]], "relaxed_in": "r²SCAN+U (U = 1.7 eV on Mn)", "starting_structure": "a calculated one from the Materials Project"}, "ground_state": {"method": "r²SCAN+U", "program": "dft", "energy_above_hull_meV_per_atom": 27, "magnetic_order": "antiferromagnetic"}, "notes_on_the_results": {"notes": ["The magnetic cell is twice as large as the crystal's primitive cell. That folds the bands, so the next band can be the same one, brought from another wavevector."], "on_the_method": {"known_error": "We have no test on magnets or on bands as narrow as its holes', whose masses depend strongly on the functional and the U, and whose real carriers often hop as small polarons."}}, "run_times": {"this_property": ["r²SCAN+U single point with band energies, 5 runs (12 atoms, 288 k-points, spin-polarised): from 15 s (bands at 176 k-points) to 43 s (bands at 320 k-points) on 16 vCPUs (AMD EPYC), summing to 2.0 min.", "BoltzTraP2, band interpolation and Boltzmann transport (12 atoms, 8 bands, 539 irreducible k-points): 12 s on 4 vCPUs (AMD EPYC).", "Together these used 33 vCPU-minutes."]}}